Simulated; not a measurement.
{"formula": "Cs2KRuOF5", "space_group": "I4mm", "property": "relaxed structure and formation energy", "method": {"name": "r²SCAN", "program": "dft", "known_error": "On oxides and halides in our tests, it missed measured formation enthalpies by 0.07 eV per atom and volumes by 1% on average. Its competing phases and elements may have used any of our builds. Put on one zero, their energies agreed within 0.13 meV per atom in nine of ten, but about one magnetic run in fifty ended in another state."}, "notes": ["A learned potential took the relaxation's first steps, and DFT finished it. No distortion of lower symmetry was looked for, except any that an order of spins or orbitals brings, so the crystal may be unstable against one.", "The hull is built from a list of measured and predicted phases of these elements, in the same method. Most of those were relaxed by a learned potential and then loosely by DFT, which in a few left the potential's cell as it was.", "In our tests the cohesive energies of 22 transition metals missed by 0.4 eV per atom on average, and a compound carries its elements' errors in proportion.", "A label such as F1 counts that element's sites, in the structure's order.", "Our list of phases has no other structure of this formula, so none was compared.", "Its gap is called direct or indirect in the zone of the magnetic cell, which is twice as large as the crystal's primitive cell and folds its bands.", "The calculation leaves out spin–orbit coupling, which is strong on Ru, and can change or remove the moments, and with them the order and any gap.", "r²SCAN can choose the wrong magnetic order, or give one to a crystal that really has none."], "caution": "Some of these results are doubtful; see the notes after them.", "structure": {"cell": {"a": 6.453, "c": 9.023}, "sites": [["Cs", "4b", 0, 0.5, 0], ["K", "2a", 0, 0, 0.2486], ["Ru", "2a", 0, 0, 0.7605], ["O", "2a", 0, 0, 0.9569], ["F", "2a", 0, 0, 0.5328], ["F", "8c", 0.2196, 0.2196, 0.7487]], "relaxed_in": "r²SCAN", "before_relaxation": {"source": "a calculated one from the Open Quantum Materials Database", "space_group": "I4mm", "cell": {"a": 6.305, "c": 8.821}, "sites": [["Cs", "4b", 0, 0.5, 0], ["K", "2a", 0, 0, 0.2489], ["Ru", "2a", 0, 0, 0.7591], ["O", "2a", 0, 0, 0.9629], ["F", "2a", 0, 0, 0.5273], ["F", "8c", 0.2248, 0.2248, 0.7476]]}}, "values": {"formation_energy_eV_per_atom": -2.534, "energy_above_hull_meV_per_atom": 0, "cohesive_energy_eV_per_atom": 4.11, "band_gap_eV": 1.59, "gap_is_direct": true, "least_direct_gap_eV": 1.59, "density_g_per_cm3": 4.57, "volume_Å3_per_atom": 18.78, "magnetic_order": "antiferromagnetic", "kind_of_order_is_decided_in_this_method": true, "net_moment_μB_per_formula_unit": 0.0, "dimensions_of_bonding": 3, "is_polar": true, "nearest_neighbours_Å": {"Ru–O": 1.77, "Ru–F": 2.01, "K–F": 2.56, "Cs–F": 3.21}, "neighbours": {"Cs": "10 F (4 at 3.21, 4 at 3.23 and 2 at 3.24 Å) and 2 O at 3.25 Å [CsF₁₀O₂ cuboctahedron]", "K": "5 F at 2.56 Å and 1 O at 2.63 Å [KF₅O octahedron]", "Ru": "1 O at 1.77 Å and 5 F (4 at 2.01 and 1 at 2.05 Å) [RuOF₅ octahedron, uneven bonds, angles 87 to 93°]", "O": "1 Ru at 1.77 Å, 1 K at 2.63 Å and 4 Cs at 3.25 Å", "F1": "1 Ru at 2.05 Å, 1 K at 2.56 Å and 4 Cs at 3.24 Å", "F2": "1 Ru at 2.01 Å, 1 K at 2.56 Å and 4 Cs (2 at 3.21 and 2 at 3.23 Å)"}, "shortest_distances_of_other_pairs_Å": {"Cs–Ru": 3.88, "Cs–K": 3.93}, "lowest_mixture_of_other_formulas": [{"formula": "Cs4Ru2OF10", "space_group": "Pbca", "share_of_atoms": 0.567, "formation_energy_eV_per_atom": -2.522, "structure_is_by_analogy": true}, {"formula": "KF", "space_group": "Fm-3m", "share_of_atoms": 0.2, "formation_energy_eV_per_atom": -2.929, "structure_is_from": "the Materials Project"}, {"formula": "CsF", "space_group": "Fm-3m", "share_of_atoms": 0.133, "formation_energy_eV_per_atom": -2.856, "structure_is_from": "the Materials Project"}, {"formula": "RuO2", "space_group": "P4_2/mnm", "share_of_atoms": 0.1, "formation_energy_eV_per_atom": -1.193, "structure_is_from": "the Materials Project"}], "energy_above_that_mixture_meV_per_atom": -19}, "notes_on_the_results": {"notes": ["The formation energy is relative to bcc Cs, bcc K, hcp Ru, O₂ molecules and F₂ molecules.", "Without a U, the gap in r²SCAN of a compound with moments on an open d shell can be several times too narrow."]}, "run_times": {"relaxation_and_ground_state": ["The learned potential PET-MAD, first guess at the structure, which DFT may not use (10 atoms): 10 s on 4 vCPUs (AMD EPYC).", "r²SCAN single point, 8 runs: from 10 s (10 atoms, 75 k-points, light settings) to 41 s (20 atoms, 32 k-points, spin-polarised, light settings) on 4 vCPUs (Intel Xeon), summing to 3.0 min.", "r²SCAN single point (20 atoms, 96 k-points, spin-polarised): 27 s on 16 vCPUs (Intel Xeon).", "r²SCAN relaxation (10 atoms, 75 k-points, spin-polarised, 5 steps): 30 s on 4 vCPUs (Intel Xeon).", "r²SCAN single point with band energies, 2 runs (20 atoms, 96 k-points, spin-polarised): 34 s (bands at 14 k-points) and 65 s (bands at 58 k-points) on 16 vCPUs (Intel Xeon).", "Together these used 48 vCPU-minutes."]}}